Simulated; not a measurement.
{"material": "amorphous La₀.₈Y₀.₂O₁.₅ on monolayer MoS₂", "family": "amorphous insulators on monolayer channels", "design": {"channel": "MoS2", "host": "La", "guest": "Y", "share": 0.2, "nitrogen": 0}, "what": "one cell of amorphous La₀.₈Y₀.₂O₁.₅", "formula": "La29Y7O54", "method": "Quenched from the melt with the learned potential PET-MAD, which also gave the vibrations, and relaxed with its cell in r²SCAN (our DFT code). The gap with vibrations is from one snapshot, so its difference from the gap at rest is noisy. A gap is at Γ. It passes over one filled level for every 20 anions, and up to as many empty ones that are spread over fewer than ten atoms. The optical permittivity is from r²SCAN in VASP.", "check_against_measurements": {"summary": "This method failed its check, against 20 barriers for holes by photoemission on MoS₂ and WS₂ of one or more layers. A change of insulator was 1.31 eV off (root mean square), where 0.5 was allowed and predicting no change gives 1.28. The values were 1.0 eV off, and the worst, one each of TiO₂ and ZnO, 2.5 eV. Three changes of channel on silica were 0.95 eV off, against 0.57. Six conduction edges by internal photoemission were from 0.4 eV too low to 1.4 eV too high. These figures are from before hydrogen was tethered to the anions in the melt. The channel's gap, which the barrier for electrons subtracts, is unchecked, as are the density, the permittivity and the bonds.", "properties": {}}, "caveats": ["By our own rule, a cell is partly crystallised if its cations' strongest Bragg peak is over half a perfect crystal's. Glassy ones have 0.15 to 0.4 of it, and some lie between.", "The hybrid's gaps of these glasses can miss those of real films by about 2 eV either way. Silica's is 9.9 eV against a measured 8.9 (Afanas'ev and Stesmans, 2000)."], "quench_ps": 13.8, "partly_crystallised": true, "density_g_cm3": 6.109, "optical_permittivity_zz": 4.346, "gap_ev": {"r2scan": 3.797, "hse06": 4.74, "dielectric_dependent_pbe0": 5.307, "dielectric_dependent_pbe0_with_vibrations": 5.298}, "cations": {"La": {"anions_around": 6.379, "median_bond_angstrom": 2.471}, "Y": {"anions_around": 5.857, "median_bond_angstrom": 2.274}}, "largest_force_left_ev_angstrom": 0.046, "structure_from_learned_potential": {"lattice_angstrom": [[11.424, 0.0, 0.0], [0.0, 11.424, 0.0], [0.0, 0.0, 11.424]], "sites_fractional": [["La", 0.1088, 0.9175, 0.3526], ["Y", 0.6197, 0.24, 0.0757], ["Y", 0.4834, 0.1161, 0.8239], ["La", 0.5046, 0.8255, 0.3942], ["O", 0.1415, 0.6541, 0.0869], ["La", 0.9363, 0.1116, 0.5291], ["La", 0.4014, 0.0603, 0.2027], ["La", 0.365, 0.3619, 0.7044], ["O", 0.322, 0.4565, 0.5161], ["La", 0.2646, 0.6542, 0.5108], ["O", 0.6343, 0.6837, 0.0855], ["O", 0.2209, 0.7023, 0.7049], ["La", 0.3715, 0.4338, 0.3174], ["Y", 0.3132, 0.0239, 0.5613], ["O", 0.7184, 0.8375, 0.3429], ["O", 0.3533, 0.7283, 0.9395], ["O", 0.9195, 0.3905, 0.8116], ["La", 0.6553, 0.8811, 0.6943], ["O", 0.9489, 0.1045, 0.7314], ["O", 0.4687, 0.9757, 0.6826], ["La", 0.5033, 0.5739, 0.915], ["O", 0.2491, 0.1525, 0.1068], ["La", 0.9736, 0.4742, 0.6314], ["O", 0.4534, 0.8504, 0.1983], ["O", 0.7056, 0.4998, 0.9129], ["Y", 0.1775, 0.2892, 0.4869], ["Y", 0.3168, 0.7151, 0.1414], ["O", 0.5347, 0.4817, 0.7262], ["La", 0.5933, 0.5604, 0.5511], ["La", 0.5983, 0.527, 0.2146], ["O", 0.7306, 0.7085, 0.6112], ["La", 0.0693, 0.2142, 0.1735], ["O", 0.5832, 0.3923, 0.4035], ["La", 0.0662, 0.5566, 0.2591], ["O", 0.2536, 0.6144, 0.3027], ["O", 0.5616, 0.229, 0.6817], ["La", 0.8075, 0.3692, 0.3715], ["La", 0.8675, 0.723, 0.4618], ["O", 0.0939, 0.3482, 0.0081], ["La", 0.0487, 0.8477, 0.7105], ["O", 0.1919, 0.3468, 0.3018], ["O", 0.4637, 0.0329, 0.4062], ["O", 0.2888, 0.1991, 0.8465], ["O", 0.7804, 0.2371, 0.9593], ["O", 0.8051, 0.8989, 0.085], ["O", 0.7186, 0.3699, 0.1698], ["O", 0.1425, 0.0941, 0.4794], ["O", 0.9733, 0.763, 0.2712], ["O", 0.2336, 0.9518, 0.7293], ["O", 0.4139, 0.5288, 0.1137], ["La", 0.7723, 0.0171, 0.2683], ["La", 0.7032, 0.3486, 0.7757], ["O", 0.1455, 0.3568, 0.6703], ["La", 0.8078, 0.6723, 0.8536], ["O", 0.9712, 0.0589, 0.2817], ["O", 0.1054, 0.8274, 0.9014], ["O", 0.7546, 0.1607, 0.4239], ["O", 0.5138, 0.2886, 0.9248], ["O", 0.3169, 0.4761, 0.8704], ["O", 0.4957, 0.6227, 0.3671], ["O", 0.8977, 0.6411, 0.0383], ["La", 0.5536, 0.2045, 0.4829], ["O", 0.0337, 0.0794, 0.9933], ["O", 0.9819, 0.6476, 0.7548], ["O", 0.8443, 0.8663, 0.7952], ["O", 0.4557, 0.2745, 0.1855], ["O", 0.6451, 0.0148, 0.8617], ["O", 0.0446, 0.602, 0.4699], ["O", 0.46, 0.7333, 0.5944], ["O", 0.6123, 0.0643, 0.1515], ["La", 0.5799, 0.8818, 0.0225], ["La", 0.8451, 0.0446, 0.9082], ["O", 0.9801, 0.3059, 0.4841], ["O", 0.581, 0.764, 0.8357], ["O", 0.2789, 0.8614, 0.453], ["La", 0.2233, 0.0086, 0.946], ["La", 0.0234, 0.8351, 0.0764], ["La", 0.8757, 0.4174, 0.0266], ["Y", 0.3747, 0.8082, 0.7552], ["La", 0.3233, 0.3297, 0.0222], ["O", 0.782, 0.5831, 0.319], ["O", 0.4233, 0.0095, 0.9819], ["O", 0.3494, 0.2137, 0.5461], ["O", 0.2024, 0.8957, 0.159], ["La", 0.163, 0.6142, 0.8862], ["O", 0.773, 0.4393, 0.5852], ["O", 0.966, 0.8974, 0.514], ["Y", 0.7938, 0.7252, 0.1812], ["La", 0.0716, 0.249, 0.8291], ["O", 0.953, 0.3849, 0.2196]]}, "structure_after_r2scan": {"lattice_angstrom": [[11.589, 0.129, 0.103], [0.129, 11.439, -0.023], [0.103, -0.023, 11.31]], "sites_fractional": [["La", 0.1112, 0.9171, 0.3519], ["Y", 0.6187, 0.2406, 0.0766], ["Y", 0.4827, 0.1167, 0.825], ["La", 0.5046, 0.8255, 0.3942], ["O", 0.145, 0.6505, 0.085], ["La", 0.9387, 0.1118, 0.5269], ["La", 0.4041, 0.0629, 0.2042], ["La", 0.3643, 0.363, 0.7008], ["O", 0.3164, 0.4571, 0.5148], ["La", 0.267, 0.656, 0.509], ["O", 0.6389, 0.6865, 0.0883], ["O", 0.2231, 0.7064, 0.7049], ["La", 0.3744, 0.4339, 0.317], ["Y", 0.3127, 0.0269, 0.5604], ["O", 0.7181, 0.8392, 0.3453], ["O", 0.3529, 0.7301, 0.9386], ["O", 0.9197, 0.39, 0.8131], ["La", 0.6568, 0.8848, 0.6956], ["O", 0.9494, 0.1038, 0.7316], ["O", 0.4674, 0.9765, 0.6822], ["La", 0.502, 0.5738, 0.9125], ["O", 0.2481, 0.1506, 0.1116], ["La", 0.9727, 0.4718, 0.6315], ["O", 0.4511, 0.8502, 0.1985], ["O", 0.7025, 0.5001, 0.9126], ["Y", 0.1769, 0.292, 0.4832], ["Y", 0.3152, 0.7168, 0.14], ["O", 0.5337, 0.4806, 0.7233], ["La", 0.596, 0.5631, 0.5499], ["La", 0.5985, 0.5306, 0.2136], ["O", 0.7306, 0.7088, 0.612], ["La", 0.0683, 0.2143, 0.1757], ["O", 0.582, 0.3914, 0.4068], ["La", 0.0712, 0.5505, 0.2584], ["O", 0.253, 0.6173, 0.3015], ["O", 0.5606, 0.2275, 0.6807], ["La", 0.8059, 0.3699, 0.3735], ["La", 0.8715, 0.7241, 0.465], ["O", 0.0943, 0.3476, 0.0082], ["La", 0.0523, 0.8506, 0.711], ["O", 0.1936, 0.3538, 0.2965], ["O", 0.4653, 0.0309, 0.4068], ["O", 0.2921, 0.2018, 0.8465], ["O", 0.7781, 0.2366, 0.9581], ["O", 0.8073, 0.8956, 0.0862], ["O", 0.7158, 0.367, 0.173], ["O", 0.1456, 0.0963, 0.4729], ["O", 0.9709, 0.7594, 0.2725], ["O", 0.2332, 0.9559, 0.7307], ["O", 0.4177, 0.5283, 0.1117], ["La", 0.7734, 0.0157, 0.2688], ["La", 0.7006, 0.3473, 0.7748], ["O", 0.1444, 0.3565, 0.6695], ["La", 0.8094, 0.6715, 0.8518], ["O", 0.9697, 0.0574, 0.2826], ["O", 0.1051, 0.8283, 0.9021], ["O", 0.7558, 0.1587, 0.4292], ["O", 0.5128, 0.2886, 0.9269], ["O", 0.3164, 0.4762, 0.8701], ["O", 0.4905, 0.6219, 0.3664], ["O", 0.899, 0.6361, 0.0385], ["La", 0.5537, 0.2023, 0.4812], ["O", 0.0335, 0.0849, 0.993], ["O", 0.9838, 0.6483, 0.7515], ["O", 0.8438, 0.866, 0.7959], ["O", 0.4537, 0.2703, 0.1888], ["O", 0.6461, 0.0187, 0.8625], ["O", 0.0428, 0.5979, 0.4688], ["O", 0.4569, 0.7316, 0.5931], ["O", 0.6142, 0.0651, 0.1522], ["La", 0.5818, 0.8819, 0.0231], ["La", 0.8461, 0.0443, 0.9085], ["O", 0.9816, 0.3048, 0.4812], ["O", 0.5808, 0.767, 0.8357], ["O", 0.2782, 0.8649, 0.4536], ["La", 0.2237, 0.0055, 0.9523], ["La", 0.0214, 0.8292, 0.0782], ["La", 0.873, 0.4162, 0.0258], ["Y", 0.3748, 0.811, 0.7542], ["La", 0.3213, 0.3288, 0.0225], ["O", 0.7753, 0.5835, 0.3251], ["O", 0.4227, 0.0083, 0.9812], ["O", 0.3477, 0.2154, 0.5399], ["O", 0.1985, 0.8914, 0.156], ["La", 0.1627, 0.6129, 0.8832], ["O", 0.7738, 0.4391, 0.5882], ["O", 0.9702, 0.8967, 0.5141], ["Y", 0.7942, 0.7232, 0.1846], ["La", 0.0731, 0.246, 0.8293], ["O", 0.9501, 0.3848, 0.2201]]}, "run_times": ["r²SCAN and HSE06 on the channel in our DFT code, 2 runs (3 to 12 atoms): 8 to 30 s each on 16 vCPUs (AMD EPYC, Intel Xeon).", "melt, quench and vibrations of the glass with PET-MAD, 6 runs (90 atoms): 1,531 to 1,682 s each on 4 vCPUs (AMD EPYC).", "r²SCAN relaxation of the glass in our DFT code, 6 runs (90 atoms): 115 to 492 s each on 16 vCPUs (AMD EPYC).", "levels of the glass in our DFT code, once with HSE06 and twice with dielectric-dependent PBE0, 6 runs (90 atoms): 257 to 524 s each on 16 vCPUs (AMD EPYC, Intel Xeon).", "melt and quench of the film with PET-MAD, 16 runs (112 atoms): 1,312 to 1,996 s each on 4 vCPUs (AMD EPYC).", "relaxation of the sheet on the film with PET-MAD and D3, 16 runs (148 atoms): 365 to 555 s each on 4 vCPUs (AMD EPYC).", "r²SCAN+rVV10 relaxation of the stack in our DFT code, 16 runs (148 atoms): 80 to 166 s each on 16 vCPUs (AMD EPYC, Intel Xeon)."]}